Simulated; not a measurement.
{"step": "Ti(cyclo[CCHCHCHCH])Cl3* → TiCl3* + cyclo[CCHCHCHCH]*", "face": "γ-TiAl(110)", "about": "Part of a network of reactions for the thermal atomic layer deposition of TiAl on itself. The slab was cut from the crystal at rev-vdW-DF2's lattice (a = 2.808, c = 4.064 Å), and is 8.4 Å thick, with its lowest 57% of atoms held and Al outermost. Its indices are those of the usual four-atom cell, whose a is √2 times that one. In rev-vdW-DF2 it had the lowest surface energy, by only 1 to 3%, of 8 endings of 5 low-index faces that aren't polar, each in its smallest cell, at chemical potentials midway between those of the film's equilibria with its two neighbouring solids. In rev-vdW-DF2's tests of this slab with Cl, CO and an adatom, a finer k-mesh than the energies' moved an energy of adsorption by up to 0.02 eV (1.3%), a wider cell (where the site was the same) by 0.02 eV (1.4%), and more held layers by 0.09 eV (6.0%), where the percentages are of those energies' mean size. The film is taken to be this form of the crystal, though it may grow in another, or be amorphous. The clean slab has no moment in rev-vdW-DF2, but r²SCAN+rVV10 has a magnetic state that is 5 meV an atom lower, which isn't used.", "method": "Plane-wave PAW DFT in our DFT code. rev-vdW-DF2 made the structures and vibrations, from starts that learned potentials proposed, and r²SCAN+rVV10, optB88-vdW and RPBE are single points on those structures. optB88-vdW is close kin to rev-vdW-DF2, so their agreement shows little, and RPBE has no dispersion, so it binds large fragments too weakly. A star marks what is adsorbed. Each fragment is alone in its cell on a clean face, where a film that grows is crowded and rough. Energies are electronic, with no zero-point energy unless they say so. The slab is Al48Ti36, with its lowest 48 atoms held, in a cell of 1.37 nm² by 25 Å, with a dipole correction. Its k-mesh is 2×2 shifted for structures and 3×3 for energies, which are extrapolated from a Gaussian smearing of 0.2 eV. Each energy had a search for lower electronic states. rev-vdW-DF2's also tested for a magnet, and the other methods have spin only where it found one. Wavenumbers are with the slab held still, so by the reduced mass the stretch of a bond to one of its atoms is too low, by up to about half where that atom is much the lighter. Reactants and products are each at their lowest found, and apart, from runs that aren't among those timed here. Atoms count as bonded within 1.22 times the sum of their covalent radii plus 0.1 Å, and hollows of different stacking aren't told apart.", "search": "The learned potential PET-MAD began 32 scans, and refined the lowest, which it also tried at 24 other places. Another learned potential climbed from 32 copies of the lowest tops. DFT tried 1 of the lowest paths, and a lower one may exist. Moves between sites and conformers are taken to be faster than the step. One calculator jumped between all these structures, which is the likely cause of any warning on its trajectory's energy.", "known_errors": ["Against 15 barriers of small molecules on Ru, Rh, Ir and NiAl, derived from measurements (three are those of functionals that match molecular beams, one of them RPBE), the mean absolute error was 0.41 eV (46% of the mean size) in rev-vdW-DF2, 0.50 (55%) in r²SCAN+rVV10, 0.35 (39%) in optB88-vdW and 0.16 (18%) in RPBE. On average rev-vdW-DF2 put the 7 from the gas 0.56 eV (77%) too low, the 5 splittings on the surface 0.29 eV (31%) too low and the 3 recombinations 0.28 eV (22%) too high. In rev-vdW-DF2, 29 differences between them of over 0.2 eV (0.87 on average) were 58% off, and 86% had the right sign. So rev-vdW-DF2 missed our pass mark (0.2 eV and 25%, with differences under 50% off and 85% right in sign). RPBE met it. Trends between faces are barely tested. No measured case had a halogen, a precursor or a large ligand, or was on Mo or a silicide.", "In all 26 whole reactions that were checked against tabulated enthalpies (of metal halides, carbonyls and RuO₄), all four methods put the way from the gaseous precursor to the film too far uphill, by a mean 1.6 to 1.9 eV a molecule (47% to 57% of the mean size). Their spread doesn't show this error, and how it's shared among the steps is unknown.", "A random 162 steps were searched again on PET-MAD alone, about three times as hard and from another seed. In rev-vdW-DF2 its top was over 0.1 eV lower (about 14% of a typical barrier) in 24, and that much higher in 11. Only 10 of the lower ones were converged saddles that lead to the products, and those were at most 0.5 eV lower.", "As a test of the program alone, VASP made r²SCAN+rVV10 single points on the same structures for 1099 steps of smaller fragments without spin. Its barriers differed from our DFT code's by a mean 0.004 eV (0.6% of their mean size), and by at most 0.03."], "outcome": "The top is a saddle that was converged on DFT's forces, with a negative curvature along its mode. DFT relaxations from its two sides gave the structures before and after it. Those could stop at 0.05 eV/Å, so either may be a shelf and no true minimum.", "top_above_the_reactants_eV": {"rev-vdW-DF2": 0.58, "r²SCAN+rVV10": 0.64, "optB88-vdW": 0.56, "RPBE": 0.49, "range": "0.15 eV, 26% of their mean size (0.08 eV without RPBE)"}, "reaction_energy_eV": {"rev-vdW-DF2": 0.41, "r²SCAN+rVV10": 0.52, "optB88-vdW": 0.5, "RPBE": 0.57, "range": "0.16 eV, 32% of their mean size (0.11 eV without RPBE)", "signs": "agree"}, "rates": {"about": "By transition-state theory, at kT/h over the highest in free energy of the top and the two sides, with no tunnelling, diffusion or count of equivalent paths. Where two fragments meet, a constant is per site, and is to be multiplied by both coverages. The adsorbate's atoms vibrate harmonically on a rigid slab, with imaginary modes and those under 50 cm⁻¹ raised to that, which understates the entropy of what is loosely bound.", "°C": [200, 300, 400], "forward": {"rev-vdW-DF2_zero_point_change_to_the_top_eV": -0.03, "rev-vdW-DF2_prefactor_over_the_top_at_300_°C_per_s": "1.1e+13", "log10_rate_constant_per_s": {"rev-vdW-DF2": [7.1, 8.2, 8.9], "r²SCAN+rVV10": [6.5, 7.7, 8.5], "optB88-vdW": [7.3, 8.3, 9.0], "RPBE": [8.1, 9.0, 9.6], "range": [1.6, 1.3, 1.1], "range_without_RPBE": [0.8, 0.6, 0.5]}}, "backward": {"rev-vdW-DF2_zero_point_change_to_the_top_eV": 0.08, "rev-vdW-DF2_prefactor_over_the_top_at_300_°C_per_s": "1.0e+13", "log10_rate_constant_per_s": {"rev-vdW-DF2": [10.3, 10.8, 11.1], "r²SCAN+rVV10": [10.9, 11.3, 11.6], "optB88-vdW": [11.4, 11.7, 11.9], "RPBE": [13.0, 13.0, 13.1], "range": [2.7, 2.2, 2.0], "range_without_RPBE": [1.1, 0.9, 0.8]}}}, "in_rev-vdW-DF2": {"apart": {"Ti(cyclo[CCHCHCHCH])Cl3*": "Ti to 4 Al and 1 Ti; C to 1 Al (×2); Cl to 1 Al (×3)", "TiCl3*": "Ti to 4 Al and 1 Ti; Cl to 1 Al (×3)", "cyclo[CCHCHCHCH]*": "C to 2 Al and 1 Ti; C to 1 Al; C to 1 Al and 2 Ti; H to 1 Ti"}, "along_the_path": {"before": {"eV_against_the_top_on_the_structures_mesh": -0.58, "parting_Ti1–C2_Å": 2.19, "bonded": "Ti to 4 Al and 1 Ti; C to 1 Al (×2); Cl to 1 Al (×3)"}, "top": {"eV_against_the_top_on_the_structures_mesh": 0.0, "parting_Ti1–C2_Å": 3.36, "bonded": "Ti to 4 Al and 1 Ti; C to 2 Al; C to 1 Al; Cl to 1 Al (×3)"}, "after": {"eV_against_the_top_on_the_structures_mesh": -0.01, "parting_Ti1–C2_Å": 3.73, "bonded": "Ti to 4 Al and 1 Ti; C to 2 Al; C to 1 Al; Cl to 1 Al (×3)"}}, "at_the_top": {"bonds_to_the_slab_Å": {"Ti1–Ti(s)": [2.71], "Ti1–Al(s)": [2.88, 2.9, 2.91, 2.94], "C2–Al(s)": [1.98, 2.36], "C3–Al(s)": [2.12], "Cl11–Al(s)": [2.46], "Cl12–Al(s)": [2.4], "Cl13–Al(s)": [2.37]}, "own_bonds_Å": {"C2–C3": 1.48, "C3–C5": 1.42, "C5–C7": 1.4, "C2–C9": 1.43, "C7–C9": 1.4, "Ti1–Cl11": 2.36, "Ti1–Cl12": 2.39, "Ti1–Cl13": 2.42}, "bader_charge_e": -2.47, "bader_charges_e": {"Ti1": 1.16, "C2": -0.93, "C3": -0.44, "C5": -0.05, "C7": -0.05, "C9": -0.06, "Cl11": -0.73, "Cl12": -0.75, "Cl13": -0.75}, "work_function_eV": {"clean": 4.29, "with_it": 4.54}, "d_band_centre_of_the_bonded_atoms_when_clean_eV": 1.13, "largest_move_of_a_slab_atom_Å": 0.17, "wavenumbers_cm-1": "12i 54 69 76 87 93 123 136 143 161 163 171 189 206 272 290 295 344 578 588 719 732 810 821 834 885 991 1028 1052 1103 1143 1255 1302 1404 1425 3090 3093 3111 3126", "structure_Å": "Ti1 0.00 0.00 1.51; C2 2.34 -2.41 1.58; C3 1.62 -3.59 2.10; H4 0.54 -3.72 2.02; C5 2.41 -4.18 3.12; H6 2.12 -5.04 3.73; C7 3.60 -3.44 3.25; H8 4.41 -3.65 3.95; C9 3.57 -2.39 2.32; H10 4.35 -1.64 2.18; Cl11 -1.37 -1.69 2.43; Cl12 1.85 1.18 2.46; Cl13 -1.53 1.64 2.41; Ti(s) -0.06 0.04 -1.19; Al(s) -2.10 -1.42 0.09; Al(s) 2.07 -1.28 -0.02; Al(s) -2.10 1.44 0.12; Al(s) 2.14 1.43 0.09; Al(s) 2.09 -4.27 0.14"}}, "notes": ["In RPBE the top lies below the reactants or the products, so the barrier is only the rise to the higher of those."], "doubts": ["Some of these results are doubtful; see the notes after them."], "notes_on_the_results": {"doubts": ["TiCl3* has a moment, but r²SCAN+rVV10 would make the whole slab a magnet. So that method ran without spin, and its energy includes rev-vdW-DF2's change with spin, of -0.01 eV.", "TiCl3* has a moment in RPBE that differs from rev-vdW-DF2's by over 2 μB, so that energy may include the slab's own magnetism."]}, "run_times": ["a search for a fragment's poses with the learned potential PET-MAD (97 atoms): 837 s on 16 vCPUs (Intel Xeon).", "a search for a step's saddles with the learned potential PET-MAD (97 atoms): 1,719 s on 16 vCPUs (Intel Xeon).", "rev-vdW-DF2 search for a saddle and its ends in our DFT code, with the learned potential PET-MAD choosing the steps (97 atoms): 2,622 s on 16 vCPUs (Intel Xeon).", "rev-vdW-DF2 relaxation of a slab in our DFT code (84 atoms): 24 s on 16 vCPUs (AMD EPYC).", "rev-vdW-DF2 single point on a slab in our DFT code, with a search for lower electronic states, 3 runs (84 to 97 atoms): 22 to 264 s each on 16 vCPUs (AMD EPYC).", "r²SCAN+rVV10 single point on a slab in our DFT code, with a search for lower electronic states, 2 runs (84 to 97 atoms): 85 to 458 s each on 16 vCPUs (AMD EPYC, Intel Xeon).", "optB88-vdW single point on a slab in our DFT code, with a search for lower electronic states, 2 runs (84 to 97 atoms): 35 to 55 s each on 16 vCPUs (AMD EPYC).", "RPBE single point on a slab in our DFT code, with a search for lower electronic states, 2 runs (84 to 97 atoms): 26 to 95 s each on 16 vCPUs (AMD EPYC, Intel Xeon).", "searches for saddles and their ends with a learned potential, and not DFT (97 atoms): 34 s on one shared H100.", "rev-vdW-DF2 force constants of an adsorbate by finite differences in our DFT code, 3 runs (97 atoms): 302 to 423 s each on 16 vCPUs (AMD EPYC)."]}